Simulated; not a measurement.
{"formula": "BaGdF5", "space_group": "C2/c", "property": "electric field gradients and quadrupole couplings", "method": {"name": "r²SCAN", "program": "dft", "known_error": "In our tests on 74 crystals, none a known magnet or with a U, 83 quadrupole couplings lay typically 10% from the measured ones, but small ones can be far off, and in four salts with nearly degenerate d orbitals Fe's Mössbauer splittings were mostly 1.6 to 3 times too large."}, "notes": ["The gradients are for atoms at rest. Vzz is the tensor's principal value of largest size. A coupling is the size of eQVzz/h, for the isotope's tabulated quadrupole moment Q (Stone, IAEA, INDC(NDS)-0833, 2021). A site's number counts its element's sites in the structure's order.", "Spin–orbit coupling is left out, which can move the gradients at and beside Gd. In our tests it moved some heavy elements' by next to nothing, and Bi's in Bi₂Se₃ by over half.", "The gradient at Gd is less sure than the known error says: in our tests on three metals, Gd's was 0.4 to 1.6 times the measured one.", "The gradients are those of the magnetic state, whose order, uneven filling of the orbitals or slight distortion can give a site a gradient or an asymmetry that the structure's symmetry forbids. Where it makes a site's atoms differ, the largest is given. An NQR line leaves out the hyperfine field of that order, which would split it.", "The remaining notes are on the crystal's structure and ground state.", "The gap of a halide in r²SCAN is typically 25 to 35% too narrow, by our tests.", "r²SCAN can choose the wrong magnetic order, or give one to a crystal that really has none."], "caution": "Some of these results are doubtful; see the notes after them.", "values": {"sites": {"Ba": {"Vzz_1e21_V_per_m2": 5.81, "asymmetry": 0.71, "Vzz_axis": "at 81° to its shortest bond (to F)", "isotope": "137Ba", "quadrupole_coupling_size_MHz": 33.2, "highest_NQR_line_MHz": 17.9}, "Gd": {"Vzz_1e21_V_per_m2": 9.98, "asymmetry": 0.69, "isotope": "155Gd", "quadrupole_coupling_size_MHz": 307, "highest_NQR_line_MHz": 165}, "F1": {"Vzz_1e21_V_per_m2": 3.55, "asymmetry": 0.56}, "F2": {"Vzz_1e21_V_per_m2": -1.6, "asymmetry": 0.97}, "F3": {"Vzz_1e21_V_per_m2": -2.75, "asymmetry": 0.73}}}, "structure": {"cell": {"a": 4.453, "b": 16.323, "c": 5.929, "beta": 92.72}, "sites": [["Ba", "4e", 0, 0.1738, 0.25], ["Gd", "4e", 0, 0.4255, 0.25], ["F", "4e", 0, 0.8798, 0.25], ["F", "8f", 0.0107, 0.3145, 0.008], ["F", "8f", 0.2291, 0.4642, 0.5956]], "relaxed_in": "r²SCAN", "starting_structure": "a guess, made by putting other elements into another crystal's structure, and relaxing or resizing it with learned potentials"}, "ground_state": {"method": "r²SCAN", "program": "dft", "energy_above_hull_meV_per_atom": 0, "magnetic_order": "ferromagnetic", "kind_of_order_is_decided_in_this_method": false}, "notes_on_the_results": {"notes": ["Where the asymmetry is near 1, Vzz's sign and axis say little.", "The remaining notes are on the crystal's structure and ground state.", "The magnetic order is undecided, since the lowest states are too close to rank with confidence.", "The gap depends on the order: in r²SCAN and on the same k-points, another state, with opposed spins and no net moment, has a gap that is 0.09 eV wider."]}, "run_times": {"this_property": ["r²SCAN single point with electric field gradients (14 atoms, 200 k-points, spin-polarised): 33 s on 16 vCPUs (Intel Xeon)."]}}